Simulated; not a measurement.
{"formula": "Bi2Se3", "space_group": "R-3m", "property": "the elastic constants, and the bulk, shear and Young's moduli", "method": {"name": "small strains, starting from the crystal as relaxed in PBE", "program": "our DFT code", "run_in": "PBE", "as_run": ["Our DFT code strained the relaxed crystal, in PBE."], "by_quantity": ["bulk modulus: PBE, Hill's mean"], "in_general": "The cell is strained slightly along each independent direction, its atoms are relaxed, and the elastic constants are read from the stresses, in the ground state's own method and magnetic order. The moduli are Hill's means for a dense polycrystal at 0 K. They say how a perfect crystal gives at first, and nothing of when it yields or breaks. Our DFT code, VASP or ABINIT gives the forces and stresses, and our own scripts fit the constants to them. Outside our DFT code they also relax the atoms, and they correct VASP's stress for its cutoff."}, "notes": ["Our DFT code strained the relaxed crystal, in PBE."], "caution": "Some of these results are doubtful; see the notes after them.", "structure": {"cell": {"a": 4.189, "c": 31.696}, "sites": [["Bi", "6c", 0, 0, 0.3949], ["Se", "3a", 0, 0, 0], ["Se", "6c", 0, 0, 0.2225]], "relaxed_in": "PBE", "starting_structure": "a measured one from the Crystallography Open Database"}, "values": {"bulk_modulus_in_GPa": 11, "shear_modulus_in_GPa": 8, "Young's_modulus_in_GPa": 19}, "notes_on_the_results": {"notes": ["Elastic constants in GPa (atoms relaxed under strains of about 1%, x along a and y in the plane of a and b): C₁₁ = 62.8, C₁₂ = 16.3, C₁₃ = 2.4, C₃₃ = 3.4, C₄₄ = 1.6, C₁₄ = −1.0.", "A polycrystal, by Hill's mean: bulk modulus 11.2 GPa, shear modulus 7.6 GPa, Young's modulus 18.6 GPa, Poisson's ratio 0.22. The crystal is so anisotropic that the mean is only a rough guide, since Reuss's and Voigt's bounds put the bulk modulus between 3.3 and 19.0 GPa and the shear modulus between 2.7 and 12.5 GPa."]}, "run_times": {"this_calculation": ["Our DFT code, PBE relaxation in a fixed cell for the elastic constants, 4 runs (5 atoms, 432 k-points): from 10 s (5 steps) to 39 s (4 steps) on 16 vCPUs, summing to 94 s.", "Our DFT code, PBE relaxation in a fixed cell for the elastic constants (5 atoms, 432 k-points, 3 steps): 21 s on 4 vCPUs (Intel Xeon).", "Our DFT code, PBE single point for the elastic constants (5 atoms, 432 k-points): 4 s on 4 vCPUs (Intel Xeon).", "Together these used 27 vCPU-minutes."]}}